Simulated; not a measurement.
{"formula": "GaAsO4", "space_group": "P3_121", "property": "point defect", "of": {"defect": "Ga vacancy"}, "method": {"name": "r²SCAN supercell at one k-point, searched from several starting structures in PBEsol, corrected for its size, and set against HSE06's band edges", "program": "VASP 6.6.1, with our DFT code for the band edges and the permittivity, and pydefect 0.10.1 for the correction", "known_error": "This sort of defect wasn't checked systematically, but donors' levels deeper than 0.1 eV were 0.4 eV from measured ones on average, and anion vacancies' 0.6 eV; formation energies were 0.5 eV off for Schottky and Frenkel pairs, nearly all in halides, and a like calculation of neutral oxygen vacancies was 0.8 eV off."}, "notes": ["Charges from +3 to −3 were calculated, in a supercell of 72 atoms whose images lie 10.0 Å apart. There, at one mean-value k-point, away from Γ, VASP relaxed 50 defect structures with PBEsol, and then, with r²SCAN, the best at each charge that the defect held. A relaxation stops, often at its first step in the second functional, once it is predicted to gain under 4 meV more in the first or 8 meV in the second, and that gain is counted. One that runs out of steps may have up to 50 meV left. The size correction (after Kumagai and Oba) uses a static permittivity of 5.9 to 6.0 by axis.", "Each charge's spin was chosen at a k-point that splits degenerate levels, and in PBEsol unless another came close there, so a higher one may be the true one. Only the nearest neighbours are listed, so longer bonds may be left out.", "The remaining notes are on the crystal's structure and ground state.", "The gap in r²SCAN is typically 20 to 30% too narrow, by our tests."], "caution": "Some of these results are doubtful; see the notes after them.", "values": {"stable_charges": null, "transition_levels": null, "formation_energy_with_fermi_level_at_valence_band_top_eV": null, "formation_energy_with_fermi_level_in_mid_gap_eV": null}, "structure": {"cell": {"a": 4.999, "c": 11.439}, "sites": [["Ga", "3a", 0.451, 0, "1/3"], ["As", "3b", 0.4491, 0, "5/6"], ["O", "6c", 0.0801, 0.6825, 0.2836], ["O", "6c", 0.1014, 0.7044, 0.7949]], "relaxed_in": "r²SCAN", "starting_structure": "a measured one from the Crystallography Open Database"}, "ground_state": {"method": "r²SCAN", "program": "our DFT code", "energy_above_hull_meV_per_atom": 0, "magnetic_order": "none"}, "notes_on_the_results": {"notes": ["The band edges are HSE06's, by our DFT code, 5.4 eV apart. Aligned by the mean electrostatic potential, HSE06's valence-band top lies 0.84 eV below r²SCAN's, and its conduction-band bottom 0.45 eV above r²SCAN's, whose gap is 4.11 eV with the supercell's settings. Unless it is said below, a deep level stays put while those edges move, so its depth changes by that edge's shift.", "The defect's levels aren't settled, since at a charge of +1, −1 and −3 the whole cell rearranged. Started from the same rearrangement, the perfect supercell gains nothing that matters in PBEsol, so the rearrangement is the defect's own, and reaches too far for this cell.", "The study goes on without counting those runs of the defect, so none of the numbers below is settled. As the Fermi level rises through the gap, the defect's charge goes from +3 to +2, then +1, then 0, then −1, then −2. (+3/+2) lies 1.42 eV above the valence-band top and 3.99 eV below the conduction-band bottom. (+2/+1) lies 1.79 eV above the valence-band top and 3.61 eV below the conduction-band bottom. (+1/0) lies 2.37 eV above the valence-band top and 3.04 eV below the conduction-band bottom. (0/−1) lies 2.68 eV above the valence-band top and 2.72 eV below the conduction-band bottom. (−1/−2) lies 3.00 eV above the valence-band top and 2.41 eV below the conduction-band bottom.", "At a charge of −2, with one unpaired electron and 86% of the atoms' spin on two O, its 4 nearest O (at first 1.83 Å away) move by up to 0.4 Å outwards and 0.2 Å inwards. At a charge of −1, with two unpaired electrons and 87% of the atoms' spin on four O, its 4 nearest O (at first 1.83 Å away) move by up to 0.3 Å inwards. At a charge of 0, with one unpaired electron and 87% of the atoms' spin on two O, one O atom nearby moves 1.5 Å, and then has 1 O at 1.45 Å, while one other O atom moves 1.1 Å towards the site. At a charge of +1, with two unpaired electrons and 52% of the atoms' spin on one O, one O atom nearby moves 1.9 Å, into the empty site, and then has 1 O at 1.33 Å. At a charge of +2, with one unpaired electron and 61% of the atoms' spin on one O, one O atom nearby moves 2.1 Å, into the empty site, and then has 2 O at 1.42 Å.", "Formation energy, not settled: 6.49 eV with the Fermi level in mid-gap (0.94 eV at the valence-band top and 1.38 eV at the conduction-band bottom), under the conditions of growth that favour the defect most, with a chemical potential, counted from the element at 0 K, of −3.98 eV for Ga, in equilibrium with O₂ gas at 1000 K and 1 bar and solid AsO₂ from the Materials Project. Under the conditions that favour it least, it costs 1.04 eV more.", "At a charge of 0 the defect can capture an electron from the conduction-band bottom, which frees 2.72 eV. Its luminescence isn't settled, since its levels aren't, so these numbers are only for information. The atoms then move, by 8.6 amu^½ Å in mass-weighted distance, and give 2.85 eV to phonons, which is more than that, so it gives off no light. Of that relaxation, 0.20 eV is the correction for the cell's size, mostly for the ions' polarisation beyond it. The motion and its forces are only those within the cell. By the forces that set off that motion, the phonons' mean energy is 25 meV, and so the Huang–Rhys factor is 112. The two states' parabolas cross 0.00 eV up, which is the classical barrier to capture without light. Any error in HSE06's gap passes into these energies.", "At a charge of +2, +1, −1 and −3 at least one starting structure didn't settle, or rearranged the whole cell, and is left out. At a charge of −1 or above, the vacancy's holes can bond the anions around it in many ways. So further starting structures brought those anions together, or moved one towards the empty site. The most promising new structures, if any, were also relaxed in r²SCAN, and count where it finds them clearly lower. A still lower one isn't ruled out.", "These further numbers aren't settled. States at a charge of +1, −1 and −3 aren't counted, since the whole cell rearranged. If they are counted, then by r²SCAN's own states, at +3, +2, +1, 0, −1, −2 and −3, (+1/−1) lies 2.21 eV above the valence-band top, (−1/−3) lies 2.03 eV below the conduction-band bottom and the uncounted state at a charge of +1 misses being stable by 0.07 eV. The formation energy in mid-gap is then 5.86 eV, under the conditions of growth that favour the defect most."]}, "run_times": {"this_property": ["Our DFT code, r²SCAN single point (18 atoms, 50 k-points): 8 s on 4 vCPUs (AMD EPYC 9R45).", "Our DFT code, HSE06 single point (18 atoms, 36 k-points): 29 s on 16 vCPUs (AMD EPYC).", "Our DFT code, r²SCAN single point with band energies (18 atoms, 72 k-points, bands at 4 k-points): 12 s on 4 vCPUs (Intel Xeon 6975P-C).", "Our DFT code, r²SCAN DFPT Γ-point phonons, permittivity and Born charges with their ground state (18 atoms, 50 k-points, further k-points of its own for the field's response): 1.8 min on 4 vCPUs (Intel Xeon 6975P-C).", "pydefect, finite-size charge corrections, 63 runs: 2 to 4 s each on 4 vCPUs, summing to 2.7 min.", "Its runs, timed or not, include those on the perfect crystal, and any on an element, but not those behind its hull of competing phases."]}}